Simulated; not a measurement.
{"formula": "AgBO2", "space_group": "Cc", "property": "point defect", "of": {"defect": "Cd on Ag's site"}, "method": {"name": "HSE06 supercell at one k-point, with the atoms held where r²SCAN left them after a search in PBEsol, and corrected for its size", "program": "VASP 6.6.1, with our DFT code for the band gap and the permittivities, and pydefect 0.10.1 for the correction", "known_error": "Twenty donors' levels were 0.13 eV from measured ones on average, but the eight deeper than 0.1 eV were 0.3 off and the worst 1.2."}, "notes": ["Charges from +1 to −1 were calculated, in a supercell of 72 atoms whose images lie 10.4 Å apart. There, at one mean-value k-point, away from Γ, VASP relaxed eleven defect structures with PBEsol, and then, with r²SCAN, the best at each charge that the defect held. A relaxation stops, often at its first step in the second functional, once it is predicted to gain under 4 meV more in the first or 8 meV in the second, and that gain is counted. One that runs out of steps may have up to 50 meV left. The size correction (after Kumagai and Oba) uses a static permittivity of 4.4 to 7.5 by axis.", "Only the nearest neighbours are listed, so longer bonds may be left out.", "The remaining notes are on the crystal's structure and ground state.", "r²SCAN puts Cu's and Ag's filled d levels too high, so such a compound's gap is typically 0.8 to 1.5 eV too narrow, and can close."], "caution": "Some of these results are doubtful; see the notes after them.", "structure": {"cell": {"a": 4.263, "b": 12.31, "c": 4.413, "beta": 99.51}, "sites": [["Ag", "4a", 0, 0.2405, 0], ["B", "4a", 0.1445, 0.0493, 0.6115], ["O", "4a", 0.0832, 0.0366, 0.2938], ["O", "4a", 0.2612, 0.1445, 0.7315]], "relaxed_in": "r²SCAN", "starting_structure": "a calculated one from the Open Quantum Materials Database"}, "values": {"host_band_gap_eV": 2.77, "stable_charges": [1, -1], "transition_levels": [{"charges": "+1/-1", "above_valence_band_eV": 1.46, "below_conduction_band_eV": 1.31}]}, "ground_state": {"method": "r²SCAN", "program": "our DFT code", "energy_above_hull_meV_per_atom": 63, "magnetic_order": "none"}, "notes_on_the_results": {"notes": ["VASP then ran HSE06 on three of the defect's structures and on the perfect cell, with the atoms held. Those are the states that were stable in r²SCAN or might become so, and the hybrid hasn't tested any other charge. The valence-band top is the perfect cell's highest level, moved by r²SCAN's step from its k-point to the true top, and the gap of 2.8 eV is HSE06's by our DFT code.", "As the Fermi level rises through the gap, the defect's charge goes from +1 to −1. (+1/−1) lies 1.46 eV above the valence-band top and 1.31 eV below the conduction-band bottom. It takes more than one electron at once (negative U), and there the charge 0 lies 0.63 eV higher.", "Counting from the valence-band top, the study from r²SCAN's energies, in the same gap, has (+1/−1) at 1.41 eV.", "At a charge of +1, it has 4 O at 2.12 to 2.46 Å, where Ag had 2 O at 2.11 Å, and lies 0.8 Å off the site. At a charge of −1, it has 3 O at 2.25 to 2.67 Å and 2 Ag at 2.67 Å, where Ag had 3 O at 2.10 to 2.82 Å and 1 Ag at 2.81 Å (of which 1 O is now 3.07 Å away), and lies 0.5 Å off the site, and one O atom has moved 2.3 Å off its site.", "HSE06 often makes so wide a gap too narrow, by a few tenths of an eV or, in the widest, by over 2 eV, so levels may lie further from one edge or both than is given, and one just inside the true gap may be missed.", "The remaining notes are on the crystal's structure and ground state.", "Another structure of this formula, one from the Materials Project in space group Pbcn, lies 63 meV per atom below the crystal."]}, "run_times": {"this_property": ["Our DFT code, r²SCAN single point (8 atoms, 80 k-points): 17 s on 4 vCPUs (AMD EPYC 7R43).", "Our DFT code, HSE06 single point (8 atoms, 80 k-points): 35 s on 16 vCPUs (AMD EPYC).", "Our DFT code, r²SCAN single point with band energies (8 atoms, 240 k-points, bands at 4 k-points): 17 s on 4 vCPUs (AMD EPYC).", "Our DFT code, r²SCAN DFPT Γ-point phonons, permittivity and Born charges with their ground state (8 atoms, 135 k-points, further k-points of its own for the field's response): 34 s on 16 vCPUs (AMD EPYC).", "pydefect, finite-size charge corrections, 13 runs: 2 to 3 s each on 4 vCPUs, summing to 28 s.", "Its runs, timed or not, include those on the perfect crystal, and the semilocal search for the defect's structures."]}}